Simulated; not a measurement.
{"formula": "BaSn2O3", "space_group": "Cmcm", "property": "Bader charges", "method": {"name": "r²SCAN, with Bader's analysis of the density", "program": "our DFT code", "known_error": "In our tests on over 100 crystals, our DFT code's and VASP's mean charges of an element differed by 0.01 e in the median, and by about 0.3 e at most, in perchlorates, where our DFT code's match a calculation with all the electrons."}, "notes": ["A Bader charge is not an oxidation state: in a salt it's usually smaller, and in an alloy it also counts how the atoms share the space.", "Our own script averages the atoms' charges, and gives any maximum of the density on a bond between two like atoms of a non-metal or metalloid to those atoms.", "The values leave out spin–orbit coupling."], "caution": "The crystal's structure or ground state is in some doubt; see the notes after the results.", "values": {"mean_charges_e": {"Ba": 1.6, "Sn": 1.26, "O": -1.37}, "mean_basin_volumes_Å3": {"Ba": 25.9, "Sn": 24.8, "O": 16.5}}, "structure": {"cell": {"a": 6.272, "b": 9.735, "c": 8.184}, "sites": [["Ba", "4c", 0, -0.0011, 0.25], ["Sn", "8f", 0, 0.3369, 0.5047], ["O", "4c", 0, 0.7068, 0.25], ["O", "8e", 0.2829, 0, 0]], "relaxed_in": "r²SCAN", "starting_structure": "a calculated one from the Open Quantum Materials Database"}, "ground_state": {"method": "r²SCAN", "program": "our DFT code", "energy_above_hull_meV_per_atom": 88, "magnetic_order": "none"}, "notes_on_the_results": {"notes": ["The remaining notes are on the crystal's structure and ground state.", "Another structure of this formula, one from OQMD in space group C2/c, lies 5 meV per atom below the crystal.", "At its size, the gap in r²SCAN is typically 20 to 40% too narrow, by our tests, and can be under half the real one."]}, "run_times": {"this_property": ["Our DFT code, r²SCAN single point with Bader charges (12 atoms, 144 k-points): 26 s on 4 vCPUs (Intel Xeon)."]}}